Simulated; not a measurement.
{"material": "amorphous SiO₂/largely crystalline HfO₂ with an oxide layer of 75% In and 25% Ti", "family": "dipole layers between amorphous silica and largely crystalline hafnia", "design": {"dopant": "In", "codopant": "Ti", "share": 25}, "added_cations_1e14_per_cm2": {"In": 5.44, "Ti": 1.81}, "method": "Learned potentials made this structure. NEP89 quenched the two films, and PET-MAD relaxed them, and then, with every mass set to 25 u, melted the middle of the stack at 5000 K, held it at 3200 K for 4.5 ps, cooled it to 1400 K in 9 ps and then to 100 K, and relaxed it. r²SCAN at 500 eV (PAW, Γ point, dipole correction) then relaxed it for up to 12 steps, towards 0.12 eV/Å. Atoms tagged 0 stayed where the potentials put them, and those tagged 2 moved as one body. The undoped stacks' and crystalline oxides' values were calculated beforehand in the DFT code, with the same PAW files. A threshold shift is the vacuum step of a blank, which is the same stack with a layer of HfO₂, less this stack's.", "check_against_measurements": "This method missed its check: for six elements, differences between mean shifts were 0.32 V off, where 0.25 was allowed and predicting no change gives 0.44. That supports a large change's direction, and not its size. The other quantities are unchecked. No measured shift was compared for In. Measured with Ti alone, in other stacks: about +0.25 V for 1 nm of its oxide (Maeng et al., Applied Physics Letters 96, 082905, 2010).", "limits": "There is no silicon channel, gate metal or fixed charge, and the layer was put at the interface by hand. The potentials have no explicit long-range electrostatics. PET-MAD's energies favour large dipoles more than r²SCAN's do, so it probably exaggerates differences between layers. The slab's free faces can set its gap. The melt's height is fixed by an assumed volume for each oxide, which the added thickness mostly repeats.", "note": "This is one small glass. Its step scatters from glass to glass by 0.6 to 1.2 V, depending on the layer, so only the mean of many is a prediction. A state's shares are as the DFT code divides it among the atoms, and another division would give other shares.", "zero_of_the_shifts": "The blank only adds HfO₂ to HfO₂, which should shift nothing, yet its vacuum step lies 0.26 ± 0.05 V from that of the stack with no layer, for an unknown cause. So the zero of these shifts is unsure by about that much, and those from the blank were mostly more negative than the measured ones. This layer's mean shift is negative from the blank and positive from the stack with no layer, so the calculation doesn't show which way it moves a threshold.", "threshold_shift_of_all_cells_V": {"mean": -0.043, "standard_error": 0.065, "cells": 127, "mean_from_the_stack_with_no_layer": 0.22}, "r2SCAN": {"vacuum_step_hafnia_less_silica_eV": -1.262, "slab_gap_eV": 3.216, "highest_filled_state_shares": {"Si": 0.0, "O": 0.94, "Hf": 0.04, "Ti": 0.0, "In": 0.01}, "lowest_empty_state_shares": {"Si": 0.04, "O": 0.54, "Hf": 0.02, "Ti": 0.03, "In": 0.37}, "threshold_shift_V": -0.344, "largest_force_left_eV_per_angstrom": 0.105, "dopants": {"In": {"effective_coordination_number": 4.32, "oxygen_bond_angstrom": 2.105, "share_of_its_oxygens_on_Si": 0.55, "share_of_its_oxygens_on_Hf": 0.41}, "Ti": {"effective_coordination_number": 4.16, "oxygen_bond_angstrom": 1.861, "share_of_its_oxygens_on_Si": 0.11, "share_of_its_oxygens_on_Hf": 0.67}}, "Si_O_Si_bridges": 41, "oxygens_on_one_Si": 14, "O_O_bonds": 0}, "structure_from_the_learned_potentials": {"cell_angstrom": [10.5, 10.5, 29.0], "elements": "Si Si O O Si O O Si O Si Si Si O O O O Si Si O O O O Si O O O O O Si O Si O O O O O Si O Si O Si O O O O O O O O O Si O Si Si Si Si O Si O O O O O Si Si O O O O O O Si O Hf O Hf O O O O O O O O O Hf O Hf Hf O O O O O O Hf Hf O Hf Hf O O O O O O Hf Hf O Hf Hf Hf O O Hf O Hf O O Hf O Hf O O Hf Hf O Hf O O O O O O Hf O O O O Hf O Hf O O O O Ti In O O O In In In O O O O Ti O O O In In O", "tags": "011000010001101000101101010110100101011010111000000101110001111011010101222121111121211212211212111121122221112122212222222212112221112211221111111111111111111111111", "positions_angstrom": [[4.136, 7.156, 6.293], [7.71, 0.767, 12.954], [7.675, 3.524, 11.167], [8.192, 3.64, 8.611], [0.783, 10.255, 5.945], [3.46, 0.611, 8.977], [5.888, 6.121, 8.511], [3.739, 6.546, 11.522], [10.328, 5.417, 7.89], [1.398, 2.364, 6.438], [1.23, 7.497, 5.864], [5.452, 0.284, 14.999], [8.813, 10.376, 12.187], [1.045, 3.868, 6.014], [2.654, 2.792, 10.087], [9.166, 0.664, 8.81], [3.33, 0.616, 7.369], [4.938, 7.411, 8.908], [7.648, 7.083, 19.365], [4.761, 0.127, 6.83], [4.593, 6.457, 12.868], [6.833, 0.052, 14.131], [5.347, 4.935, 7.489], [3.31, 0.585, 11.605], [4.253, 4.158, 8.398], [2.253, 7.196, 15.338], [7.31, 9.97, 7.046], [1.191, 6.274, 9.917], [8.984, 6.844, 10.777], [4.71, 5.647, 6.174], [8.793, 3.808, 10.077], [0.608, 2.029, 7.819], [0.932, 1.259, 5.309], [1.041, 0.764, 10.206], [3.703, 7.352, 7.852], [3.626, 5.084, 10.835], [5.804, 9.42, 7.114], [5.205, 2.986, 10.494], [1.439, 3.892, 13.757], [8.168, 1.87, 6.664], [10.46, 1.538, 9.222], [9.794, 10.191, 6.541], [1.56, 2.301, 13.208], [6.521, 1.388, 12.044], [2.303, 7.095, 12.034], [0.265, 6.257, 5.42], [1.03, 7.616, 7.493], [5.348, 8.243, 6.046], [2.071, 10.156, 6.963], [5.714, 8.797, 8.618], [7.937, 3.423, 7.038], [9.998, 2.72, 10.243], [8.584, 0.428, 7.288], [2.688, 1.167, 10.284], [3.922, 3.785, 9.936], [1.007, 6.232, 11.566], [6.418, 3.913, 6.861], [10.377, 4.962, 6.327], [2.784, 7.264, 5.436], [4.448, 7.487, 10.431], [10.169, 7.114, 11.901], [9.296, 5.264, 10.451], [2.889, 4.327, 14.439], [0.256, 6.779, 8.658], [6.262, 2.942, 11.703], [7.501, 7.042, 11.302], [2.973, 2.084, 6.74], [9.478, 7.542, 9.356], [0.846, 8.879, 5.094], [1.069, 4.84, 12.428], [8.918, 4.305, 6.083], [7.401, 1.421, 16.847], [3.676, 0.394, 23.842], [10.295, 7.391, 22.379], [6.162, 2.142, 22.079], [6.444, 4.056, 17.808], [6.159, 5.641, 22.086], [7.241, 9.394, 18.551], [10.475, 2.011, 18.287], [4.806, 2.673, 17.763], [1.435, 9.61, 16.607], [9.822, 0.295, 20.124], [0.91, 9.14, 22.086], [4.639, 7.521, 20.172], [0.908, 5.642, 22.092], [3.55, 9.482, 19.851], [6.962, 7.904, 16.518], [2.382, 2.142, 23.471], [8.372, 9.265, 16.764], [8.924, 3.89, 23.847], [8.885, 2.147, 21.883], [2.469, 0.795, 19.26], [2.306, 2.878, 16.726], [3.638, 2.149, 21.887], [7.445, 1.804, 18.411], [10.295, 3.892, 22.376], [3.908, 2.251, 19.609], [2.592, 3.825, 19.479], [9.128, 5.632, 19.625], [9.032, 2.28, 19.68], [6.16, 9.141, 22.083], [4.308, 9.728, 14.613], [10.149, 3.864, 20.291], [3.636, 9.14, 21.89], [3.673, 3.891, 23.845], [8.882, 5.641, 21.89], [2.381, 5.64, 23.475], [5.886, 7.691, 18.219], [4.851, 0.496, 20.27], [8.723, 8.833, 19.833], [2.381, 9.14, 23.474], [0.811, 0.03, 18.338], [8.924, 0.394, 23.837], [8.922, 7.392, 23.849], [7.63, 9.14, 23.471], [10.05, 7.379, 20.31], [10.298, 0.392, 22.37], [6.483, 3.89, 23.896], [3.633, 5.641, 21.889], [7.632, 2.142, 23.467], [3.672, 7.391, 23.844], [5.048, 0.392, 22.372], [6.485, 0.394, 23.897], [1.233, 3.89, 23.903], [3.815, 5.531, 19.727], [7.63, 5.64, 23.474], [4.881, 4.581, 16.058], [4.138, 6.119, 14.935], [1.235, 0.393, 23.897], [1.232, 7.394, 23.906], [6.482, 7.392, 23.899], [5.447, 5.67, 18.497], [9.793, 9.085, 18.121], [1.836, 8.857, 19.062], [5.044, 3.891, 22.371], [8.884, 9.138, 21.888], [4.994, 3.848, 20.275], [4.529, 1.69, 14.813], [0.91, 2.143, 22.083], [5.045, 7.389, 22.373], [4.317, 9.057, 18.086], [2.709, 7.932, 17.261], [7.802, 4.067, 19.305], [0.264, 3.929, 14.865], [1.147, 10.051, 13.562], [7.278, 2.859, 16.095], [3.88, 3.07, 16.016], [8.757, 3.612, 14.771], [8.734, 0.659, 16.339], [2.583, 6.293, 18.371], [9.284, 8.007, 15.409], [0.006, 0.994, 12.561], [2.993, 0.527, 13.597], [0.73, 8.527, 14.849], [6.149, 0.404, 16.486], [10.218, 5.376, 18.042], [5.934, 3.898, 12.938], [6.176, 6.494, 14.647], [7.809, 6.516, 15.454], [7.689, 5.299, 16.734], [4.476, 7.192, 16.582], [8.426, 5.476, 13.982], [6.69, 5.806, 12.712], [1.066, 3.903, 18.058], [8.739, 1.95, 13.534]]}, "structure_after_r2SCAN": {"cell_angstrom": [10.5, 10.5, 29.0], "elements": "Si Si O O Si O O Si O Si Si Si O O O O Si Si O O O O Si O O O O O Si O Si O O O O O Si O Si O Si O O O O O O O O O Si O Si Si Si Si O Si O O O O O Si Si O O O O O O Si O Hf O Hf O O O O O O O O O Hf O Hf Hf O O O O O O Hf Hf O Hf Hf O O O O O O Hf Hf O Hf Hf Hf O O Hf O Hf O O Hf O Hf O O Hf Hf O Hf O O O O O O Hf O O O O Hf O Hf O O O O Ti In O O O In In In O O O O Ti O O O In In O", "tags": "011000010001101000101101010110100101011010111000000101110001111011010101222121111121211212211212111121122221112122212222222212112221112211221111111111111111111111111", "positions_angstrom": [[4.136, 7.156, 6.293], [7.82, 0.89, 12.938], [7.628, 3.663, 11.14], [8.192, 3.64, 8.611], [0.783, 10.255, 5.945], [3.46, 0.611, 8.977], [5.888, 6.121, 8.511], [3.758, 6.58, 11.516], [10.328, 5.417, 7.89], [1.398, 2.364, 6.438], [1.23, 7.497, 5.864], [5.572, 0.412, 14.969], [8.925, 10.498, 12.182], [1.045, 3.868, 6.014], [2.639, 2.831, 10.052], [9.166, 0.664, 8.81], [3.33, 0.616, 7.369], [4.938, 7.411, 8.908], [7.941, 7.322, 19.229], [4.761, 0.127, 6.83], [4.668, 6.532, 12.821], [6.966, 0.163, 14.127], [5.347, 4.935, 7.489], [3.352, 0.684, 11.593], [4.253, 4.158, 8.398], [2.468, 7.354, 15.274], [7.31, 9.97, 7.046], [1.215, 6.303, 9.904], [9.006, 6.875, 10.744], [4.71, 5.647, 6.174], [8.789, 3.847, 10.072], [0.608, 2.029, 7.819], [0.932, 1.259, 5.309], [1.048, 0.81, 10.218], [3.703, 7.352, 7.852], [3.64, 5.114, 10.839], [5.804, 9.42, 7.114], [5.186, 2.994, 10.508], [1.558, 4.023, 13.766], [8.168, 1.87, 6.664], [10.451, 1.551, 9.225], [9.794, 10.191, 6.541], [1.663, 2.434, 13.23], [6.603, 1.46, 12.03], [2.329, 7.15, 12.024], [0.265, 6.257, 5.42], [1.03, 7.616, 7.493], [5.348, 8.243, 6.046], [2.071, 10.156, 6.963], [5.714, 8.797, 8.618], [7.937, 3.423, 7.038], [9.966, 2.727, 10.254], [8.584, 0.428, 7.288], [2.698, 1.21, 10.268], [3.92, 3.81, 9.94], [1.032, 6.29, 11.55], [6.418, 3.913, 6.861], [10.377, 4.962, 6.327], [2.784, 7.264, 5.436], [4.44, 7.519, 10.415], [10.189, 7.164, 11.856], [9.34, 5.292, 10.424], [3.022, 4.491, 14.381], [0.256, 6.779, 8.658], [6.26, 2.995, 11.706], [7.514, 7.074, 11.227], [2.973, 2.084, 6.74], [9.487, 7.565, 9.323], [0.846, 8.879, 5.094], [1.108, 4.915, 12.429], [8.918, 4.305, 6.083], [7.509, 1.551, 16.795], [3.99, 0.658, 23.681], [10.61, 7.656, 22.217], [6.476, 2.407, 21.917], [6.67, 4.248, 17.713], [6.473, 5.906, 21.924], [7.517, 9.601, 18.378], [10.701, 2.272, 18.109], [5.047, 2.876, 17.644], [1.679, 9.851, 16.441], [10.138, 0.538, 19.952], [1.224, 9.404, 21.925], [4.934, 7.777, 20.025], [1.222, 5.907, 21.931], [3.809, 9.759, 19.704], [7.258, 7.999, 16.414], [2.697, 2.407, 23.309], [8.639, 9.404, 16.594], [9.238, 4.155, 23.686], [9.199, 2.412, 21.722], [2.72, 1.055, 19.121], [2.539, 3.05, 16.664], [3.952, 2.413, 21.725], [7.658, 1.994, 18.341], [10.609, 4.156, 22.214], [4.151, 2.502, 19.476], [2.862, 4.093, 19.357], [9.415, 5.895, 19.472], [9.295, 2.538, 19.522], [6.474, 9.405, 21.922], [4.413, 9.863, 14.604], [10.448, 4.119, 20.122], [3.95, 9.404, 21.729], [3.988, 4.156, 23.684], [9.196, 5.905, 21.729], [2.696, 5.905, 23.314], [6.139, 7.932, 18.084], [5.125, 0.757, 20.117], [9.015, 9.08, 19.671], [2.695, 9.405, 23.312], [1.067, 0.296, 18.179], [9.238, 0.659, 23.676], [9.237, 7.656, 23.687], [7.945, 9.404, 23.31], [10.348, 7.642, 20.15], [10.613, 0.656, 22.209], [6.797, 4.155, 23.735], [3.947, 5.905, 21.727], [7.946, 2.407, 23.306], [3.987, 7.655, 23.682], [5.362, 0.657, 22.211], [6.799, 0.658, 23.735], [1.547, 4.154, 23.741], [4.107, 5.786, 19.58], [7.944, 5.905, 23.312], [5.059, 4.789, 15.992], [4.32, 6.303, 14.885], [1.55, 0.657, 23.735], [1.547, 7.658, 23.745], [6.796, 7.657, 23.738], [5.739, 5.914, 18.348], [10.063, 9.322, 17.948], [2.096, 9.13, 18.908], [5.359, 4.156, 22.21], [9.199, 9.402, 21.727], [5.299, 4.093, 20.1], [4.676, 1.828, 14.73], [1.225, 2.408, 21.922], [5.359, 7.654, 22.211], [4.576, 9.311, 17.959], [2.963, 8.195, 17.143], [8.111, 4.303, 19.13], [0.409, 4.075, 14.905], [1.273, 10.201, 13.486], [7.351, 2.973, 16.013], [4.091, 3.256, 15.917], [8.903, 3.739, 14.788], [8.845, 0.829, 16.225], [2.864, 6.552, 18.255], [9.518, 8.125, 15.241], [0.11, 1.142, 12.533], [3.102, 0.696, 13.593], [0.957, 8.654, 14.74], [6.241, 0.556, 16.46], [10.499, 5.68, 17.879], [5.908, 3.954, 12.932], [6.363, 6.673, 14.525], [8.035, 6.642, 15.273], [7.966, 5.368, 16.516], [4.725, 7.442, 16.47], [8.547, 5.529, 13.813], [6.755, 5.815, 12.636], [1.314, 4.168, 17.936], [8.83, 2.113, 13.473]]}, "run_times": ["melt and quench of 2 cells with the learned potential PET-MAD, 64 runs (165 atoms): 2,012 to 5,506 s each on 4 vCPUs (AMD EPYC, Intel Xeon).", "r²SCAN relaxation, 127 runs (165 atoms): 102 to 1,129 s each on 16 vCPUs (AMD EPYC, Intel Xeon).", "HSE06 single point, 4 runs (165 atoms): 474 to 1,427 s each on 16 vCPUs (AMD EPYC, Intel Xeon)."]}